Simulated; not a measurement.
{"formula": "Sc6AsS3", "space_group": "P2_1/m", "property": "relaxed structure and formation energy", "method": {"name": "r²SCAN", "program": "dft", "known_error": "On compounds other than oxides and halides in our tests, it missed measured formation enthalpies by 0.06 eV per atom and volumes by 1.6% on average. Its competing phases and elements may have used any of our builds. Put on one zero, their energies agreed within 0.13 meV per atom in nine of ten, but about one magnetic run in fifty ended in another state."}, "notes": ["A learned potential took the relaxation's first steps, and DFT finished it. No distortion of lower symmetry was looked for, except any that an order of spins or orbitals brings, so the crystal may be unstable against one.", "The hull is built from a list of measured and predicted phases of these elements, in the same method. Most of those were relaxed by a learned potential and then loosely by DFT, which in a few left the potential's cell as it was.", "In our tests the cohesive energies of 22 transition metals missed by 0.4 eV per atom on average, and a compound carries its elements' errors in proportion.", "The states at the Fermi level are averaged over about 0.1 eV.", "A label such as Sc1 counts that element's sites, in the structure's order.", "The formation energy is relative to hcp Sc (ferromagnetic in r²SCAN, unlike the real metal; the moments lower that metal by about 40 meV per Sc atom), black As (not its usual form) and orthorhombic S₈.", "Our list of phases has no other structure of this formula, so none was compared."], "structure": {"cell": {"a": 10.688, "b": 3.663, "c": 10.993, "beta": 113.94}, "sites": [["Sc", "2e", 0.0351, 0.25, 0.4002], ["Sc", "2e", 0.2546, 0.25, 0.7633], ["Sc", "2e", 0.4102, 0.25, 0.5715], ["Sc", "2e", 0.4394, 0.25, 0.1215], ["Sc", "2e", 0.773, 0.25, 0.717], ["Sc", "2e", 0.8985, 0.25, 0.0571], ["As", "2e", 0.7863, 0.25, 0.4393], ["S", "2e", 0.0266, 0.25, 0.7739], ["S", "2e", 0.4086, 0.25, 0.3397], ["S", "2e", 0.6548, 0.25, 0.0581]], "relaxed_in": "r²SCAN", "before_relaxation": {"source": "a calculated one from the Alexandria database", "space_group": "P2_1/m", "cell": {"a": 10.709, "b": 3.671, "c": 10.977, "beta": 113.83}, "sites": [["Sc", "2e", 0.0345, 0.25, 0.3994], ["Sc", "2e", 0.2539, 0.25, 0.7638], ["Sc", "2e", 0.4107, 0.25, 0.5712], ["Sc", "2e", 0.44, 0.25, 0.1205], ["Sc", "2e", 0.7718, 0.25, 0.7163], ["Sc", "2e", 0.8964, 0.25, 0.0547], ["As", "2e", 0.7859, 0.25, 0.44], ["S", "2e", 0.0258, 0.25, 0.7756], ["S", "2e", 0.4082, 0.25, 0.3389], ["S", "2e", 0.6546, 0.25, 0.0578]]}}, "values": {"formation_energy_eV_per_atom": -1.57, "energy_above_hull_meV_per_atom": 35, "cohesive_energy_eV_per_atom": 5.16, "band_gap_eV": 0.0, "states_at_fermi_level_per_eV_per_atom": 0.57, "unenhanced_sommerfeld_coefficient_mJ_per_K2_per_mol_of_atoms": 1.35, "density_g_per_cm3": 3.72, "volume_Å3_per_atom": 19.67, "magnetic_order": "none", "dimensions_of_bonding": 3, "is_polar": false, "nearest_neighbours_Å": {"Sc–S": 2.49, "Sc–As": 2.72}, "neighbours": {"Sc1": "2 S at 2.54 Å, 3 As (2 at 2.72 and 1 at 2.86 Å) and 11 Sc at 3.17 to 3.72 Å", "Sc2 and Sc3": "3 S at 2.49 to 2.57 Å, 2 As at 2.75 to 2.78 Å and 11 Sc at 3.17 to 3.72 Å", "Sc4": "4 S (1 at 2.55, 2 at 2.58 and 1 at 2.66 Å) and 7 Sc at 3.51 to 3.66 Å", "Sc5": "3 S (1 at 2.52 and 2 at 2.55 Å), 1 As at 3.11 Å and 8 Sc at 3.37 to 3.66 Å", "Sc6": "3 S (2 at 2.50 and 1 at 2.61 Å) and 8 Sc at 3.42 to 3.66 Å", "As": "8 Sc at 2.72 to 3.11 Å", "S1": "6 Sc at 2.49 to 2.54 Å", "S2": "6 Sc (1 at 2.54 and 5 at 2.55 Å)", "S3": "6 Sc at 2.57 to 2.66 Å"}, "lowest_mixture_of_other_formulas": [{"formula": "ScS", "space_group": "P6_3/mmc", "share_of_atoms": 0.6, "formation_energy_eV_per_atom": -2.123, "structure_is_by_analogy": true}, {"formula": "Sc7As3", "space_group": "I4/mcm", "share_of_atoms": 0.333, "formation_energy_eV_per_atom": -0.996, "structure_is_from": "the Materials Project"}, {"formula": "Sc", "share_of_atoms": 0.067}], "energy_above_that_mixture_meV_per_atom": 35}, "notes_on_the_results": {"notes": ["Through its 0 to 3 As and 2 to 4 S, each Sc shares edges with 3 to 11 Sc, and corners with 9 to 14 Sc (Sc–S/As–Sc 84 to 179°).", "No lower state came from starting with parallel or opposed spins. The relaxation ended with a net 0.13 μB in its cell of 20 atoms, which counts as only a trace, so the final run had no spin."]}, "run_times": {"relaxation_and_ground_state": ["The learned potential PET-MAD, first guess at the structure, which DFT may not use (20 atoms): 9 s on 4 vCPUs (Intel Xeon).", "r²SCAN single point (20 atoms, 32 k-points, spin-polarised): 65 s on 4 vCPUs (AMD EPYC).", "r²SCAN single point, 11 runs: from 8 s (20 atoms, 90 k-points, light settings) to 88 s (40 atoms, 50 k-points, spin-polarised, light settings) on 16 vCPUs (AMD EPYC), summing to 7.6 min.", "r²SCAN relaxation, 2 runs (20 atoms, 100 k-points, spin-polarised, 7 steps): 2.1 to 2.3 min each on 16 vCPUs (AMD EPYC).", "r²SCAN single point (20 atoms, 90 k-points, spin-polarised, light settings): 2.0 min on 16 vCPUs (AMD EPYC).", "r²SCAN single point with band energies (20 atoms, 120 k-points, bands at 191 k-points): 37 s on 16 vCPUs (AMD EPYC).", "Together these used 4.0 vCPU-hours."]}}